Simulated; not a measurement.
{"formula": "C9H6N2O", "space_group": "P-1", "property": "Bader charges", "method": {"name": "r²SCAN+rVV10, with Bader's analysis of the density", "program": "our DFT code", "known_error": "In our tests on over 100 crystals, our DFT code's and VASP's mean charges of an element differed by 0.01 e in the median, and by about 0.3 e at most, in perchlorates, where our DFT code's match a calculation with all the electrons."}, "notes": ["Sites are numbered by element in the order of the structure's list, and are given only where an element's atoms differ by 0.05 e or more.", "A Bader charge is not an oxidation state: in a salt it's usually smaller, and in an alloy it also counts how the atoms share the space.", "Our own script averages the atoms' charges, and gives any maximum of the density on a bond between two like atoms of a non-metal or metalloid to those atoms.", "The remaining notes are on the crystal's structure and ground state.", "In a crystal of molecules, the gap in r²SCAN+rVV10 was typically 35 to 45% narrower than by G₀W₀ in our tests."], "structure": {"cell": {"a": 7.192, "b": 7.585, "c": 15.279, "alpha": 86.2, "beta": 86.23, "gamma": 66.61}, "sites": [["C", "2i", 0.0398, 0.1724, 0.2281], ["C", "2i", 0.1656, 0.792, 0.7965], ["C", "2i", 0.1554, 0.3287, 0.6824], ["C", "2i", 0.1725, 0.2949, 0.1022], ["C", "2i", 0.1846, 0.808, 0.5517], ["C", "2i", 0.1918, 0.1435, 0.0509], ["C", "2i", 0.2024, 0.5998, 0.1182], ["C", "2i", 0.2262, 0.4446, 0.0658], ["C", "2i", 0.2261, 0.4737, 0.548], ["C", "2i", 0.2326, 0.6405, 0.5042], ["C", "2i", 0.2695, 0.1397, 0.9648], ["C", "2i", 0.2763, 0.3077, 0.5021], ["C", "2i", 0.2878, 0.6394, 0.4146], ["C", "2i", 0.3019, 0.4392, 0.979], ["C", "2i", 0.3252, 0.2859, 0.9288], ["C", "2i", 0.3313, 0.3095, 0.4131], ["C", "2i", 0.3377, 0.4737, 0.369], ["C", "2i", 0.3568, 0.186, 0.702], ["H", "2i", 0.0379, 0.1882, 0.2984], ["H", "2i", 0.071, 0.3826, 0.7436], ["H", "2i", 0.0742, 0.2614, 0.6479], ["H", "2i", 0.1429, 0.0263, 0.2131], ["H", "2i", 0.1519, 0.0266, 0.0775], ["H", "2i", 0.2712, 0.178, 0.5342], ["H", "2i", 0.2887, 0.019, 0.9256], ["H", "2i", 0.2901, 0.7696, 0.3818], ["H", "2i", 0.342, 0.5556, 0.952], ["H", "2i", 0.3711, 0.1797, 0.3774], ["H", "2i", 0.3901, 0.279, 0.8625], ["H", "2i", 0.3811, 0.4719, 0.2997], ["O", "2i", 0.1049, 0.3138, 0.1875], ["O", "2i", 0.1673, 0.4916, 0.6344], ["N", "2i", 0.1461, 0.9446, 0.5909], ["N", "2i", 0.1806, 0.7272, 0.1613], ["N", "2i", 0.3283, 0.7589, 0.8167], ["N", "2i", 0.4825, 0.9228, 0.282]], "relaxed_in": "r²SCAN+rVV10", "starting_structure": "a measured one from the Crystallography Open Database"}, "values": {"mean_charges_e": {"C": 0.34, "H": 0.11, "O": -1.14, "N": -1.29}, "charges_of_unlike_sites_e": {"C1": 0.57, "C2": 0.96, "C3": 0.57, "C4": 0.54, "C5": 0.94, "C6": -0.01, "C7": 0.93, "C8": 0.12, "C9": 0.52, "C10": 0.11, "C11": -0.02, "C12": -0.02, "C13": -0.02, "C14": -0.02, "C15": -0.01, "C16": -0.03, "C17": -0.01, "C18": 0.97, "H1": 0.13, "H2": 0.15, "H3": 0.14, "H4": 0.16, "H5": 0.09, "H6": 0.1, "H7": 0.09, "H8": 0.1, "H9": 0.1, "H10": 0.1, "H11": 0.07, "H12": 0.1}, "mean_basin_volumes_Å3": {"C": 10.1, "H": 6.0, "O": 14.0, "N": 23.0}}, "ground_state": {"method": "r²SCAN+rVV10", "program": "our DFT code", "energy_above_hull_meV_per_atom": 340, "magnetic_order": "none"}, "notes_on_the_results": {"notes": ["The basins leave out 2% of the cell, where the density is under 0.001 electrons per bohr³.", "The remaining notes are on the crystal's structure and ground state.", "Its volume ends 9% smaller than in the measured structure from which it began. The calculation leaves out thermal and zero-point expansion."]}, "run_times": {"this_property": ["Our DFT code, r²SCAN+rVV10 single point with Bader charges (72 atoms, 60 k-points): 64 s on 16 vCPUs (Intel Xeon)."]}}